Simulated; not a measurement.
{"formula": "Nd4Al2O9", "space_group": "P2_1/c", "property": "electric field gradients and quadrupole couplings", "method": {"name": "r²SCAN", "program": "our DFT code", "known_error": "In our tests on 74 crystals, 83 quadrupole couplings of various elements lay typically 10% from the measured ones, and within 25% four times in five, though small ones can be far off."}, "notes": ["The gradients are for atoms at rest. Vzz is the tensor's principal value of largest size. A coupling is the size of eQVzz/h, for the isotope's tabulated quadrupole moment Q (Stone, IAEA, INDC(NDS)-0833, 2021). A site's number counts its element's sites in the structure's order.", "Any hyperfine field from the 4f moments of Nd is left out.", "The remaining notes are on the crystal's structure and ground state.", "Nd is calculated as trivalent, with its 4f electrons held in the core, so their moment and levels are left out. Its PAW file is pslibrary's, regenerated with an added f projector that was set by agreement with VASP.", "The gap in r²SCAN is usually too narrow, but the 4f levels that are left out, above all Pr's and Tb's, can really lie inside a wide gap, and make the real one narrower still."], "caution": "Some of these results are doubtful; see the notes after them.", "values": {"sites": {"Nd1": {"Vzz_1e21_V_per_m2": null}, "Nd2": {"Vzz_1e21_V_per_m2": null}, "Nd3": {"Vzz_1e21_V_per_m2": null}, "Nd4": {"Vzz_1e21_V_per_m2": null}, "Al1": {"Vzz_1e21_V_per_m2": 2.23, "asymmetry": 0.89, "Vzz_axis": "at 73° to its shortest bond (to O)", "isotope": "27Al", "quadrupole_coupling_size_MHz": 7.92, "highest_NQR_line_MHz": 2.13}, "Al2": {"Vzz_1e21_V_per_m2": 2.34, "asymmetry": 0.58, "Vzz_axis": "at 74° to its shortest bond (to O)", "isotope": "27Al", "quadrupole_coupling_size_MHz": 8.28, "highest_NQR_line_MHz": 2.35}, "O1": {"Vzz_1e21_V_per_m2": -1.46, "asymmetry": 0.51, "isotope": "17O", "quadrupole_coupling_size_MHz": 0.902, "highest_NQR_line_MHz": 0.259}, "O2": {"Vzz_1e21_V_per_m2": -1.23, "asymmetry": 0.83, "isotope": "17O", "quadrupole_coupling_size_MHz": 0.764, "highest_NQR_line_MHz": 0.208}, "O3": {"Vzz_1e21_V_per_m2": 2.14, "asymmetry": 0.3, "isotope": "17O", "quadrupole_coupling_size_MHz": 1.33, "highest_NQR_line_MHz": 0.391}, "O4": {"Vzz_1e21_V_per_m2": 1.34, "asymmetry": 0.58, "isotope": "17O", "quadrupole_coupling_size_MHz": 0.828, "highest_NQR_line_MHz": 0.235}, "O5": {"Vzz_1e21_V_per_m2": 2.02, "asymmetry": 0.15, "isotope": "17O", "quadrupole_coupling_size_MHz": 1.25, "highest_NQR_line_MHz": 0.373}, "O6": {"Vzz_1e21_V_per_m2": 1.62, "asymmetry": 0.11, "isotope": "17O", "quadrupole_coupling_size_MHz": 1.0, "highest_NQR_line_MHz": 0.3}, "O7": {"Vzz_1e21_V_per_m2": -1.02, "asymmetry": 0.28, "isotope": "17O", "quadrupole_coupling_size_MHz": 0.634, "highest_NQR_line_MHz": 0.187}, "O8": {"Vzz_1e21_V_per_m2": 1.6, "asymmetry": 0.66, "isotope": "17O", "quadrupole_coupling_size_MHz": 0.99, "highest_NQR_line_MHz": 0.277}, "O9": {"Vzz_1e21_V_per_m2": 1.08, "asymmetry": 0.44, "isotope": "17O", "quadrupole_coupling_size_MHz": 0.668, "highest_NQR_line_MHz": 0.194}}}, "structure": {"cell": {"a": 7.76, "b": 10.898, "c": 11.36, "beta": 109.46}, "sites": [["Nd", "4e", 0.0246, 0.1004, 0.289], ["Nd", "4e", 0.1662, 0.6248, 0.571], ["Nd", "4e", 0.3351, 0.1226, 0.9127], ["Nd", "4e", 0.473, 0.5846, 0.188], ["Al", "4e", 0.1518, 0.1905, 0.6199], ["Al", "4e", 0.2759, 0.6925, 0.8707], ["O", "4e", 0.0651, 0.7414, 0.8816], ["O", "4e", 0.0675, 0.0087, 0.8965], ["O", "4e", 0.1403, 0.2287, 0.4685], ["O", "4e", 0.2019, 0.0392, 0.6743], ["O", "4e", 0.268, 0.7226, 0.2366], ["O", "4e", 0.2819, 0.2201, 0.2472], ["O", "4e", 0.2819, 0.5374, 0.8343], ["O", "4e", 0.4188, 0.7348, 0.0187], ["O", "4e", 0.4238, 0.0037, 0.1068]], "relaxed_in": "r²SCAN", "starting_structure": "a calculated one from the Materials Project"}, "ground_state": {"method": "r²SCAN", "program": "our DFT code", "energy_above_hull_meV_per_atom": 23, "magnetic_order_without_4f_moments": "none"}, "notes_on_the_results": {"notes": ["In 10²¹ V/m², Vzz comes out as −14.8 (asymmetry 0.88) at Nd1, −12.2 (asymmetry 0.70) at Nd2, +15.4 (asymmetry 0.54) at Nd3 and +20.8 (asymmetry 0.39) at Nd4. That isn't given as a value, since the 4f electrons are frozen as a round shell, which leaves out their own gradient.", "By Löwdin's projections, Al1's p orbital along the axis of Vzz holds 0.40 electrons, and the two across it 0.45 each on average; Al2's p orbital along the axis of Vzz holds 0.41 electrons, and the two across it 0.45 each on average. These counts move charge from anions to cations, so they compare only between sites with like neighbours, and to about 0.03 electron. In our tests an imbalance of under 0.2 electron followed the gradient poorly.", "Where the asymmetry is near 1, Vzz's sign and axis say little."]}, "run_times": {"this_property": ["Our DFT code, r²SCAN single point with electric field gradients (60 atoms, 48 k-points): 36 s on 16 vCPUs (AMD EPYC).", "Our DFT code, r²SCAN single point (60 atoms, 48 k-points): 58 s on 16 vCPUs (AMD EPYC).", "Together these used 25 vCPU-minutes."]}}